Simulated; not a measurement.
{"formula": "LaMn2Ge2", "space_group": "I4/mmm", "property": "vacancy", "of": {"defect": "La vacancy", "charge": 0}, "method": {"name": "r²SCAN supercell, relaxed in a fixed cell", "program": "dft", "known_error": "In 25 pure metals the vacancy's energy was 0.3 eV from the measured one on average and up to 1.1 eV off; no alloy or metallic compound was checked, and of magnetic compounds only two oxides, whose O vacancies were 0.3 and 0.9 eV too high."}, "notes": ["It is in an antiferromagnetic supercell of 100 atoms that repeats every 9.5 Å.", "In the compound the chemical potential of La is at most its element's, and wherever it is lower, the vacancy costs less by as much.", "The remaining notes are on the crystal's structure and ground state.", "r²SCAN can give a metal moments that are too large, or that the real one lacks, and can choose the wrong order.", "r²SCAN's large moments on Mn made several metals' volumes over 5% too large in our tests."], "caution": "The crystal's structure or ground state is in some doubt; see the notes after the results.", "structure": {"cell": {"a": 4.235, "c": 11}, "sites": [["La", "2a", 0, 0, 0], ["Mn", "4d", 0, 0.5, 0.25], ["Ge", "4e", 0, 0, 0.3798]], "relaxed_in": "r²SCAN", "starting_structure": "a calculated one from the Materials Project"}, "values": {"formation_energy_with_its_atom_put_in_its_element_eV": 4.09, "the_same_with_no_atom_moved_eV": 4.15, "element_as": "double hcp La (space group P6_3/mmc)", "change_of_net_moment_muB": 0.0}, "ground_state": {"method": "r²SCAN", "program": "dft", "energy_above_hull_meV_per_atom": 0, "magnetic_order": "antiferromagnetic"}, "notes_on_the_results": {"notes": ["A magnetic order or a slight distortion makes its La atoms unlike, and this is the cheapest that was calculated.", "Relaxing moves the nearest atoms: 8 Ge by 0.01 Å outwards; 8 Mn by 0.04 Å inwards.", "A learned potential (PET-OMat) gave DFT its first guesses, and found no other low minimum by pushing the atoms around this vacancy. Also relaxed: another La, 0.03 eV higher (its largest move is Ge's 0.04 Å).", "The remaining notes are on the crystal's structure and ground state.", "In its magnetic order, a distortion shifts atoms by up to 0.03 Å, which is averaged out in the structure that is given."]}, "run_times": {"this_property": ["The learned potential PET-OMat, relaxations of a supercell with a vacancy (99 atoms, 2 defect positions): 54 s on 16 vCPUs (Intel Xeon).", "r²SCAN relaxation in a fixed cell, 3 runs (9 k-points, spin-polarised): from 2.8 min (100 atoms, 4 steps) to 5.5 min (99 atoms, 5 steps) on 16 vCPUs (AMD EPYC), summing to 12 min.", "r²SCAN single point, 4 runs (spin-polarised): from 81 s (20 atoms, 360 k-points) to 12 min (99 atoms, 72 k-points) on 16 vCPUs (AMD EPYC), summing to 19 min.", "r²SCAN single point (20 atoms, 45 k-points, spin-polarised): 43 s on 4 vCPUs (AMD EPYC).", "r²SCAN single point (99 atoms, 72 k-points, spin-polarised): 18 min on 32 vCPUs (Intel Xeon).", "Together these used 18 vCPU-hours.", "Its runs, timed or not, include those on the perfect crystal, but not any shared ones behind its element's energy."]}}